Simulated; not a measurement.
{"formula": "La2MgSn8", "space_group": "P4/mmm", "property": "Bader charges", "method": {"name": "r²SCAN, with Bader's analysis of the density", "program": "our DFT code", "known_error": "In our tests on over 100 crystals, our DFT code's and VASP's mean charges of an element differed by 0.01 e in the median, and by about 0.3 e at most, in perchlorates, where our DFT code's match a calculation with all the electrons."}, "notes": ["Sites are numbered by element in the order of the structure's list, and are given only where an element's atoms differ by 0.05 e or more.", "A Bader charge is not an oxidation state: in a salt it's usually smaller, and in an alloy it also counts how the atoms share the space.", "Our own script averages the atoms' charges, and gives any maximum of the density on a bond between two like atoms of a non-metal or metalloid to those atoms.", "Electrons between the atoms, as in an electride, count as an atom's unless the density has a maximum there.", "The values leave out spin–orbit coupling.", "The remaining notes are on the crystal's structure and ground state.", "r²SCAN puts grey tin, the reference for Sn, about 0.1 eV per atom too far below white tin, the metal (against the real difference in Mehl et al., arXiv:2010.07168). So a metal's formation energy can be about 0.1 eV too high for each Sn atom, as our fit to measured intermetallics also finds, with a wide scatter. That changes its energy above the hull only where elemental Sn is a competing phase."], "values": {"mean_charges_e": {"La": 1.34, "Mg": 1.54, "Sn": -0.53}, "charges_of_unlike_sites_e": {"Sn1": -0.49, "Sn2": -0.46, "Sn3": -0.58}, "mean_basin_volumes_Å3": {"La": 23.1, "Mg": 7.0, "Sn": 31.5}}, "structure": {"cell": {"a": 4.737, "c": 13.608}, "sites": [["La", "2g", 0, 0, 0.3254], ["Mg", "1a", 0, 0, 0], ["Sn", "2e", 0, 0.5, 0.5], ["Sn", "2h", 0.5, 0.5, 0.3124], ["Sn", "4i", 0, 0.5, 0.137]], "relaxed_in": "r²SCAN", "starting_structure": "a calculated one from the Alexandria database"}, "ground_state": {"method": "r²SCAN", "program": "our DFT code", "energy_above_hull_meV_per_atom": 69, "magnetic_order": "none"}, "run_times": {"this_property": ["Our DFT code, r²SCAN single point with Bader charges (11 atoms, 288 k-points): 34 s on 4 vCPUs (AMD EPYC)."]}}